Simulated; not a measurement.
{"formula": "Ca3In2Si3O12", "space_group": "Ia-3d", "property": "point defect", "of": {"defect": "N on O's site"}, "method": {"name": "HSE06 supercell at one k-point, with the atoms held where r²SCAN left them after a search in PBEsol, and corrected for its size", "program": "VASP 6.6.1, with our DFT code for the band gap and the permittivities, and pydefect 0.10.1 for the correction"}, "notes": ["Only the nearest neighbours are listed, so longer bonds may be left out.", "The remaining notes are on the crystal's structure and ground state.", "The gap in r²SCAN is typically 20 to 30% too narrow, by our tests."], "caution": "Some of these results are doubtful; see the notes after them.", "structure": {"cell": {"a": 12.331}, "sites": [["Ca", "24c", 0.125, 0, 0.25], ["In", "16a", 0, 0, 0], ["Si", "24d", 0.375, 0, 0.25], ["O", "96h", 0.0404, 0.0528, 0.6611]], "relaxed_in": "r²SCAN", "starting_structure": "a calculated one from the Materials Project"}, "values": {"host_band_gap_eV": 5.66, "stable_charges": [2, 1, 0, -1], "transition_levels": [{"charges": "+2/+1", "above_valence_band_eV": 1.28, "below_conduction_band_eV": 4.38}, {"charges": "+1/0", "above_valence_band_eV": 2.14, "below_conduction_band_eV": 3.53}, {"charges": "0/-1", "above_valence_band_eV": 2.91, "below_conduction_band_eV": 2.75}]}, "ground_state": {"method": "r²SCAN", "program": "our DFT code", "energy_above_hull_meV_per_atom": 0, "magnetic_order": "none"}, "notes_on_the_results": {"notes": ["Charges from +3 to −1 were calculated, in a supercell of 80 atoms whose images lie 10.7 Å apart. There, at one mean-value k-point, away from Γ, VASP relaxed 15 defect structures with PBEsol, and then, with r²SCAN, the best at each charge that the defect held. A relaxation stops, often at its first step in the second functional, once it is predicted to gain under 4 meV more in the first or 8 meV in the second, and that gain is counted. One that runs out of steps may have up to 50 meV left. The size correction (after Kumagai and Oba) uses a static permittivity of 9.6.", "VASP then ran HSE06 on five of the defect's structures and on the perfect cell, with the atoms held. Those are the states that were stable in r²SCAN or might become so, and the hybrid hasn't tested any other charge. The valence-band top is the perfect cell's highest level, moved by r²SCAN's step from its k-point to the true top, and the gap of 5.7 eV is HSE06's by our DFT code.", "As the Fermi level rises through the gap, the defect's charge goes from +2 to +1, then 0, then −1. (+2/+1) lies 1.28 eV above the valence-band top and 4.38 eV below the conduction-band bottom. (+1/0) lies 2.14 eV above the valence-band top and 3.53 eV below the conduction-band bottom. (0/−1) lies 2.91 eV above the valence-band top and 2.75 eV below the conduction-band bottom.", "Counting from the valence-band top, the study from r²SCAN's energies, in the same gap, has (+2/+1) at 1.27 eV; (+1/0) at 1.90 eV; (0/−1) at 2.98 eV.", "At a charge of −1, it has 1 Si at 1.66 Å, 1 In at 2.07 Å and 2 Ca at 2.36 Å, where O had 1 Si at 1.65 Å, 1 In at 2.15 Å and 2 Ca at 2.41 to 2.52 Å. At a charge of 0, with one unpaired electron and 78% of the atoms' spin on one N, it has 1 Si at 1.73 Å, 1 In at 2.17 Å and 2 Ca at 2.49 to 2.53 Å, where O had 1 Si at 1.65 Å, 1 In at 2.15 Å and 2 Ca at 2.41 to 2.52 Å. At a charge of +1, it has 1 O at 1.54 Å, 1 Si at 1.76 Å and 1 In at 2.28 Å, where O had 1 Si at 1.65 Å, 1 In at 2.15 Å and 1 Ca at 2.41 Å (of which 1 Ca is now 3.05 Å away), and lies 0.6 Å off the site, and one O atom has moved 0.7 Å towards the defect's site. At a charge of +2, with one unpaired electron and 72% of the atoms' spin on one N, it has 1 O at 1.41 Å and 1 Si at 1.82 Å, where O had 1 Si at 1.65 Å, 1 In at 2.15 Å and 1 Ca at 2.41 Å (of which 1 Ca is now 3.20 Å away and 1 In is now 2.39 Å away), and lies 0.7 Å off the site, and one O atom has moved 0.8 Å towards the defect's site.", "HSE06 often makes so wide a gap too narrow, by a few tenths of an eV or, in the widest, by over 2 eV, so levels may lie further from one edge or both than is given, and one just inside the true gap may be missed."], "on_the_method": {"known_error": "Only two deep acceptors' levels were checked, which were 0.06 and 0.13 eV deeper than measured."}}, "run_times": {"this_property": ["Our DFT code, r²SCAN single point (80 atoms, 3×3×3 k-mesh): 11 s on 16 vCPUs (AMD EPYC).", "Our DFT code, HSE06 single point (80 atoms, 2×2×2 k-mesh): 2.9 min on 32 vCPUs (AMD EPYC).", "Our DFT code, r²SCAN single point with band energies (80 atoms, 3×3×3 k-mesh, bands at 4 k-points): 12 s on 16 vCPUs (AMD EPYC).", "Our DFT code, r²SCAN DFPT Γ-point phonons, permittivity and Born charges with their ground state (80 atoms, 3×3×3 k-mesh, further k-points of its own for the field's response): 5.4 min on 16 vCPUs (AMD EPYC).", "pydefect, finite-size charge corrections, 20 runs: 2 to 3 s each on 4 vCPUs (AMD EPYC), summing to 41 s.", "Its runs, timed or not, include those on the perfect crystal, and the semilocal search for the defect's structures."]}}